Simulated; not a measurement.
{"formula": "Ba2Pd4ZnIn3", "space_group": "P-4m2", "property": "relaxed structure and formation energy", "method": {"name": "r²SCAN", "program": "dft", "known_error": "On alloys and other crystals with few anions or none in our tests, it missed measured formation enthalpies by 0.05 eV per atom and volumes by 1.5% on average. Its competing phases and elements may have used any of our builds. Put on one zero, their energies agreed within 0.13 meV per atom in nine of ten, but about one magnetic run in fifty ended in another state."}, "notes": ["A learned potential took the relaxation's first steps, and DFT finished it. No distortion of lower symmetry was looked for, except any that an order of spins or orbitals brings, so the crystal may be unstable against one.", "The hull is built from a list of measured and predicted phases of these elements, in the same method. Most of those were relaxed by a learned potential and then loosely by DFT, which in a few left the potential's cell as it was.", "In our tests the cohesive energies of 22 transition metals missed by 0.4 eV per atom on average, and a compound carries its elements' errors in proportion.", "The states at the Fermi level are averaged over about 0.1 eV.", "A label such as Pd1 counts that element's sites, in the structure's order.", "Our list of phases has no other structure of this formula, so none was compared."], "structure": {"cell": {"a": 4.798, "c": 10.417}, "sites": [["Ba", "2g", 0, 0.5, 0.2449], ["Pd", "1a", 0, 0, 0], ["Pd", "1b", 0.5, 0.5, 0], ["Pd", "2g", 0, 0.5, 0.6159], ["Zn", "1c", 0.5, 0.5, 0.5], ["In", "1d", 0, 0, 0.5], ["In", "2g", 0, 0.5, 0.8789]], "relaxed_in": "r²SCAN", "before_relaxation": {"source": "a calculated one from the Alexandria database", "space_group": "P-4m2", "cell": {"a": 4.815, "c": 10.607}, "sites": [["Ba", "2g", 0, 0.5, 0.2446], ["Pd", "1a", 0, 0, 0], ["Pd", "1b", 0.5, 0.5, 0], ["Pd", "2g", 0, 0.5, 0.6183], ["Zn", "1c", 0.5, 0.5, 0.5], ["In", "1d", 0, 0, 0.5], ["In", "2g", 0, 0.5, 0.8777]]}}, "values": {"formation_energy_eV_per_atom": -0.633, "energy_above_hull_meV_per_atom": 50, "cohesive_energy_eV_per_atom": 3.55, "band_gap_eV": 0.0, "states_at_fermi_level_per_eV_per_atom": 0.54, "unenhanced_sommerfeld_coefficient_mJ_per_K2_per_mol_of_atoms": 1.28, "density_g_per_cm3": 7.69, "volume_Å3_per_atom": 23.98, "magnetic_order": "none", "dimensions_of_bonding": 3, "is_polar": false, "nearest_neighbours_Å": {"Pd–In": 2.69, "Pd–Zn": 2.69, "Ba–Pd": 3.5}, "neighbours": {"Ba": "9 Pd (4 at 3.50, 4 at 3.69 and 1 at 3.86 Å), 2 Zn at 3.58 Å and 7 In (2 at 3.58, 4 at 3.63 and 1 at 3.81 Å)", "Pd1 and Pd2": "4 In at 2.71 Å, 4 Pd at 3.39 Å and 4 Ba at 3.50 Å", "Pd3": "2 Zn at 2.69 Å, 3 In (2 at 2.69 and 1 at 2.74 Å) and 5 Ba (4 at 3.69 and 1 at 3.86 Å)", "Zn": "4 Pd at 2.69 Å, 4 In at 3.39 Å and 4 Ba at 3.58 Å", "In1": "4 Pd at 2.69 Å, 4 Zn at 3.39 Å and 4 Ba at 3.58 Å", "In2": "5 Pd (4 at 2.71 and 1 at 2.74 Å) and 5 Ba (4 at 3.63 and 1 at 3.81 Å)"}, "lowest_mixture_of_other_formulas": [{"formula": "BaPdIn2", "space_group": "Cmcm", "share_of_atoms": 0.4, "formation_energy_eV_per_atom": -0.685, "structure_is_from": "the Materials Project"}, {"formula": "BaPd3In2", "space_group": "P6mm", "share_of_atoms": 0.3, "formation_energy_eV_per_atom": -0.707, "structure_is_from": "our own calculations"}, {"formula": "BaPd3Zn2", "space_group": "P6/mmm", "share_of_atoms": 0.3, "formation_energy_eV_per_atom": -0.656, "structure_is_from": "Alexandria"}], "energy_above_that_mixture_meV_per_atom": 50}, "notes_on_the_results": {"notes": ["The formation energy is relative to bcc Ba, fcc Pd (ferromagnetic in r²SCAN, unlike the real metal; the moments lower that metal by about 10 meV per Pd atom), hcp Zn and tetragonal In.", "No lower state came from starting with parallel spins."]}, "run_times": {"relaxation_and_ground_state": ["The learned potential PET-MAD, first guess at the structure, which DFT may not use (10 atoms): 14 s on 4 vCPUs (AMD EPYC).", "r²SCAN single point, 5 runs (10 atoms): from 14 s (128 k-points, light settings) to 36 s (384 k-points) on 4 vCPUs (AMD EPYC), summing to 2.1 min.", "r²SCAN relaxation (10 atoms, 192 k-points, 5 steps): 11 s on 16 vCPUs (AMD EPYC).", "r²SCAN single point with band energies (10 atoms, 192 k-points, bands at 121 k-points): 18 s on 16 vCPUs (AMD EPYC).", "Together these used 17 vCPU-minutes."]}}